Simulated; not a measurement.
{"formula": "Cs2SrPu3O12", "space_group": "P-1", "property": "orbital make-up of the electronic states", "method": {"name": "r²SCAN+U (U = 1 eV on Pu), with Löwdin's projections of the states", "program": "dft", "known_error": "We haven't tested it with a U on an f shell, and without a U another choice of orbitals often changes a share by 10 to 60% of itself, and typically moves a centre by 0.1 eV, or by 0.3 for an early metal's d and 0.7 for a metal's p."}, "notes": ["The DFT code projects the states on free atoms' orbitals, made orthogonal by Löwdin's method, and our own script averages over energy, so counts and shares are approximate.", "A shell's centre is the mean energy of the middle 80% of its filled states, over all its element's atoms, and its marks are the means around their 10% and 90% points. Its count includes its share of the bonds, so a formally empty shell has one too.", "What a shell has below the lowest energy that is counted, as in the 2s bands of N, O and F, is left out, so its count can be short.", "Energies are from the valence-band top, and states are counted down to −12 eV, or −17 for Cs 5p. A shell may have gaps between its marks, so its centre is a mean and needn't be a level. Weight in a distant band can pull a mark far out, and the centre too.", "The U lowers the filled states of the shell that it acts on and raises the empty ones, so these figures depend on its size.", "In reality the 5f states of Pu are much changed by spin–orbit coupling and by correlation, which are left out, so their figures are only a rough guide.", "The shares of the highest filled and the lowest empty state are means over any states that are degenerate with them. Those within 0.3 eV can differ, since a flatter band nearby can outweigh that state.", "The rest of the states lies in shells that aren't named, such as most elements' outer s, or in no orbital, as between the atoms. Most metals' empty p shells aren't projected on, so their neighbours' counts and shares take in part of that weight.", "The empty d shell of Sr is projected on for the shares, and not for the counts.", "The empty d shell of Cs isn't projected on, so the other atoms' shares take in part of that weight.", "The d shells of Sr and Pu are wide enough to take in part of the neighbours' states, so their weight in the filled states can be too high.", "These states are calculated without spin–orbit coupling, which would split Cs 5p.", "The remaining notes are on the crystal's structure and ground state.", "With spin–orbit coupling a gap in r²SCAN+U is usually too narrow, so it needn't be nearer the real one than the gap without.", "r²SCAN+U can choose the wrong magnetic order, or give one to a crystal that really has none."], "caution": "The crystal's structure or ground state is in some doubt; see the notes after the results.", "values": {"filled_shells": {"Cs 5p": {"electrons_per_atom": 5.9, "centre_eV": -6.44, "lower_mark_eV": -6.7, "upper_mark_eV": -5.4}, "Pu 6d": {"electrons_per_atom": 1.6, "centre_eV": -3.52, "lower_mark_eV": -4.6, "upper_mark_eV": -2.2}, "Pu 5f": {"electrons_per_atom": 4.8, "centre_eV": -2.01, "lower_mark_eV": -3.3, "upper_mark_eV": -0.6}, "O 2p": {"electrons_per_atom": 4.5, "centre_eV": -2.41, "lower_mark_eV": -4.0, "upper_mark_eV": -0.6}}, "shares_within_0.3_eV_of_the_valence_band_top_percent": {"O 2p": 48, "Pu 5f": 47, "Sr 4d": 1, "the rest": 4}, "shares_within_0.3_eV_of_the_conduction_band_bottom_percent": {"Pu 5f": 85, "O 2p": 12, "the rest": 3}, "shares_of_the_highest_filled_state_percent": {"O 2p": 53, "Pu 5f": 43, "the rest": 4}, "shares_of_the_lowest_empty_state_percent": {"Pu 5f": 90, "O 2p": 7, "the rest": 2}, "other_spins_edge_below_the_valence_band_top_eV": 0.29, "other_spins_edge_above_the_conduction_band_bottom_eV": 0.04, "top_and_bottom_have_opposite_spins": false}, "structure": {"cell": {"a": 7.19, "b": 7.43, "c": 7.453, "alpha": 64.59, "beta": 65.3, "gamma": 65.44}, "sites": [["Cs", "2i", 0.3592, 0.3936, 0.3976], ["Sr", "1a", 0, 0, 0], ["Pu", "1b", 0, 0, 0.5], ["Pu", "1c", 0, 0.5, 0], ["Pu", "1d", 0.5, 0, 0], ["O", "2i", 0.0049, 0.69, 0.6859], ["O", "2i", 0.1907, 0.9896, 0.6089], ["O", "2i", 0.1954, 0.6049, 0.9877], ["O", "2i", 0.2277, 0.2619, 0.8886], ["O", "2i", 0.2362, 0.886, 0.2595], ["O", "2i", 0.4663, 0.8764, 0.8624]], "relaxed_in": "r²SCAN+U (U = 1 eV on Pu)", "starting_structure": "a calculated one from the Alexandria database"}, "ground_state": {"method": "r²SCAN+U", "program": "dft", "energy_above_hull_meV_per_atom": 6, "magnetic_order": "ferrimagnetic"}, "notes_on_the_results": {"notes": ["The highest energy at which Cs 5p holds most of the states is −6.20 eV, and the next band begins 1.65 eV above that.", "The remaining notes are on the crystal's structure and ground state.", "The crystal's relaxation moved far from the starting structure.", "The crystal's relaxation began in space group R-3m with 18 atoms in the primitive cell, and didn't keep that symmetry.", "The ground state's moments on plutonium are the spins alone, without the orbital moments that spin–orbit coupling brings. The real moments on plutonium, and their order, may be quite different, or they may vanish.", "The electrons with a U may settle in several states, and this is the lowest that a search found in this cell. An order of f orbitals can distort a crystal far more here than it really does."]}, "run_times": {"this_property": ["r²SCAN+U single point with density of states, 2 runs (18 atoms, 4×4×4 k-mesh, 9×9×9 k-mesh for the density of states, spin-polarised): 3.5 to 11 min each on 16 vCPUs (Intel Xeon).", "Of these, the runs added for the analysis of the shells (methods run: r²SCAN+U) used 57 vCPU-minutes.", "Of these, the runs added for the analysis of the band edges (methods run: r²SCAN+U) used 2.8 vCPU-hours.", "A calculation may also rest on runs that weren't added for it."]}}